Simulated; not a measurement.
{"formula": "C17H8Fe2O5", "space_group": "P-1", "property": "refractive index and optical absorption", "method": {"name": "r²SCAN+rVV10 by independent particles, moved to HSE06's gap, without excitons, local fields, phonons or spin–orbit coupling", "program": "dft", "known_error": "In our tests on three crystals of molecules or rare-gas atoms the refractive index was 6 to 9% too high, partly because their relaxed cells are denser than the measured ones."}, "notes": ["The onsets rest on HSE06's gap, which is too narrow in such crystals, and leave out excitons, which lower a real edge and so take back much of that error, or reverse it. In our two tests, that gap lay 0.3 and 0.4 eV above the measured edge of absorption.", "Coordinates of k are in the reciprocal axes of the conventional cell.", "The remaining notes are on the crystal's structure and ground state.", "In a crystal of molecules, the gap in r²SCAN+rVV10 was typically 35 to 45% narrower than by G₀W₀ in our tests."], "caution": "Some of these results are doubtful; see the notes after them.", "structure": {"cell": {"a": 7.574, "b": 7.795, "c": 12.818, "alpha": 88.04, "beta": 79.06, "gamma": 69.14}, "sites": [["Fe", "2i", 0.1556, 0.1349, 0.2195], ["Fe", "2i", 0.1916, 0.6281, 0.6683], ["H", "2i", 0.0091, 0.8437, 0.252], ["H", "2i", 0.1533, 0.1724, -0.0047], ["H", "2i", 0.1428, 0.5141, 0.0413], ["H", "2i", 0.2036, 0.8686, 0.074], ["H", "2i", 0.3282, 0.909, 0.5816], ["H", "2i", 0.3696, 0.6907, 0.2158], ["H", "2i", 0.4103, 0.4241, 0.4036], ["H", "2i", 0.4555, 0.2847, 0.9632], ["C", "2i", 0.018, 0.0259, 0.7862], ["C", "2i", 0.0568, 0.1655, 0.0681], ["C", "2i", 0.0892, 0.9887, 0.1135], ["C", "2i", 0.0881, 0.3778, 0.2518], ["C", "2i", 0.1192, 0.6708, 0.5463], ["C", "2i", 0.1337, 0.6917, 0.9092], ["C", "2i", 0.1857, 0.8679, 0.7454], ["C", "2i", 0.2159, 0.5376, 0.964], ["C", "2i", 0.2463, 0.3924, 0.6524], ["C", "2i", 0.2452, 0.7125, 0.8117], ["C", "2i", 0.2381, 0.037, 0.3349], ["C", "2i", 0.327, 0.8232, 0.6492], ["C", "2i", 0.3879, 0.0942, 0.1542], ["C", "2i", 0.3968, 0.4044, 0.9177], ["C", "2i", 0.4194, 0.5781, 0.7614], ["C", "2i", 0.4648, 0.6443, 0.6564], ["C", "2i", 0.4969, 0.4169, 0.8181], ["O", "2i", 0.074, 0.6982, 0.4646], ["O", "2i", 0.133, 0.508, 0.245], ["O", "2i", 0.2854, 0.2368, 0.6413], ["O", "2i", 0.2965, 0.9746, 0.4096], ["O", "2i", 0.4562, 0.9339, 0.8905]], "relaxed_in": "r²SCAN+rVV10", "starting_structure": "a measured one from the Crystallography Open Database"}, "values": {"refractive_index_at_long_wavelengths": 2.0, "electronic_permittivity": 4.0, "refractive_index_at_589_nm": 2.12, "refractive_index_at_589_nm_by_polarisation": {"at 22° from b": 1.97, "at 20° from c": 2.08, "at 43° from a": 2.29}, "birefringence_at_long_wavelengths": 0.21, "birefringence_at_589_nm": 0.318, "abbe_number": 8.9, "onset_of_direct_absorption_at_1_per_μm_eV": 2.94, "onset_above_band_gap_eV": 0.0, "onset_of_direct_absorption_at_10_per_μm_eV": 2.98, "direct_absorption_at_589_nm_per_μm": 0, "efficiency_of_an_ideal_solar_cell_0.5_μm_thick_by_direct_absorption_percent": 5.1}, "ground_state": {"method": "r²SCAN+rVV10", "program": "dft", "energy_above_hull_meV_per_atom": 314, "magnetic_order": "none"}, "notes_on_the_results": {"notes": ["Every transition is moved up by 0.92 eV, which makes the least direct gap 2.94 eV, as in HSE06. That is also its band gap.", "The transition across r²SCAN+rVV10's least direct gap, at a point near k = (0, 0.07, −0.33), is weak: its Kane energy 2|p|²/m is 0.04 eV, as a mean over polarisations. The first transition at that point whose mean Kane energy is 1 eV or more lies 1.37 eV higher. But absorption is strong just above that gap, so the transition across the least direct gap doesn't describe the edge.", "Some polarisation reaches 1 per μm at 2.94 eV, and each has done so by 3.09 eV. But they don't all reach it at once until 3.68 eV.", "Up to 10 eV, the mean ε₂, smoothed by 0.1 eV, has 5 peaks, of which the lowest in energy and the most prominent are 2.1 at 3.1 eV, 2.1 at 3.7 eV, 3.7 at 4.3 eV and 5.4 at 6.3 eV.", "Sunlight (AM1.5G) offers 2.2 mA/cm² above the band gap of 2.94 eV, of which a film 500 nm thick on a mirror, with no reflection at its front, absorbs 2.1. With only the radiative loss of a perfect absorber with that gap, a film's efficiency would be 5.1%.", "If this gap lies between the filled and the empty d levels of Fe, HSE06 may overstate it, since in pyrite it sets such levels over 1 eV farther apart than GW does (Zhang and Jiang, 2021, Front. Chem. 9, 747972). The onsets would then be too high, and the index too low.", "The remaining notes are on the crystal's structure and ground state.", "Its volume ends 5% smaller than in the measured structure from which it began. The calculation leaves out thermal and zero-point expansion."]}, "run_times": {"this_property": ["HSE06 single point with band energies (64 atoms, 18 k-points, bands at 7 k-points): 56 s on 32 vCPUs (Intel Xeon).", "r²SCAN+rVV10 single point with independent-particle optics (64 atoms, 24 k-points, 12-point k-mesh for the optics, 320 bands, k·p interpolation between the k-points): 51 s on 16 vCPUs (Intel Xeon).", "r²SCAN+rVV10 single point with independent-particle optics (64 atoms, 24 k-points, 1 k-point for the optics, 105 empty bands): 39 s on 16 vCPUs (AMD EPYC).", "Together these used 54 vCPU-minutes."]}}